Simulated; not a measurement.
{"formula": "Pt2AgIn4", "space_group": "R-3m", "property": "optical response and colour of a metal", "method": {"name": "r²SCAN", "program": "dft", "known_error": "In our tests on 21 metals, its reflectance near 633 nm missed the measured one by 4 percentage points in the median, but by 19 to 28 in copper, TiN and AuAl₂, and in an earlier test by 38 in VN."}, "notes": ["The spectrum is that of independent particles, without local fields or spin–orbit coupling. The free electrons' damping isn't calculated, but taken as 0.1 eV. The transitions between bands are smeared by 0.1 eV, and their lifetimes, which would smooth peaks and dips, are left out.", "A reflectance is a flat surface's at normal incidence, and the colour is that of its mirror reflection in daylight. They and ε are means over polarisations. The film is free-standing and has that mean ε, and the sunlight is AM1.5G. The sphere is far smaller than the wavelength, and a value for a range is a mean over photon energy. The dip is the lowest clear local minimum from 390 to 750 nm, and its place is only rough.", "The lowest plasmon is taken as the first energy at which ε₁ rises through zero with an ε₂ under 2, or under 5 if that zero is sharp. The strongest peak of energy loss can lie far higher. Over 8 eV ε₁ often grazes zero, so the plasmon can be many eV wide, and another zero could have counted. Its energy hasn't been tested against measurement."], "values": {"unscreened_plasma_energy_of_free_electrons_eV": 6.09, "least_unscreened_plasma_energy_over_polarisations_eV": 4.69, "polarisation_of_plasmon_and_onset": "across c", "lowest_plasmon_eV": 11.26, "interband_onset_eV": null, "reflectance_percent": {"450 nm": 47, "550 nm": 62, "633 nm": 66, "650 nm": 67}, "permittivity_at_633_nm": {"ε1": -10, "ε2": 11}, "dip_in_reflectance": {"wavelength_nm": 440, "reflectance_percent": 47}, "interband_ε2": {"0.5 eV": 88, "0.75 eV": 64, "1 eV": 34, "1.25 eV": 21, "1.5 eV": 15, "2 eV": 10, "3 eV": 12, "5 eV": 4.4}, "plasmonic_quality_−ε1/ε2_at_633_nm": 0.93, "colour_CIELAB": {"L*": 83, "a*": -2, "b*": 11, "C*": 12}, "sunlight_absorbed_by_an_opaque_piece_percent": 28, "daylight_through_a_10_nm_film_percent": 36, "width_of_hyperbolic_range_eV": 0.0, "absorption_of_a_small_sphere_in_water_um2_per_um3": {"400 to 700 nm": 22, "700 to 1350 nm": 3.5}, "mean_interband_ε2_from_800_to_2500_nm": 41}, "structure": {"cell": {"a": 4.354, "c": 28.231}, "sites": [["Pt", "6c", 0, 0, 0.098], ["Ag", "3a", 0, 0, 0], ["In", "6c", 0, 0, 0.1979], ["In", "6c", 0, 0, 0.3901]], "relaxed_in": "r²SCAN", "starting_structure": "a calculated one from the Alexandria database"}, "ground_state": {"method": "r²SCAN", "program": "dft", "energy_above_hull_meV_per_atom": 91, "magnetic_order": "none"}, "notes_on_the_results": {"notes": ["The free electrons' plasma energy is 6.09 eV (6.7 across c and 4.7 along c). The plasmon is given for light polarised across c, where the crystal conducts best. With the transitions between bands, the lowest plasmon lies at 11.26 eV, where that polarisation's ε₁ rises through zero and ε₂, with the free electrons' part, is 1.4.", "Up to 8 eV, the mean ε₂ of the transitions between bands has a local peak of 12 at 3.0 eV. For light polarised across c, the ε₂ of the transitions between bands is already over 1 at 0.3 eV, the lowest energy that is looked at, so no onset is given. A clear window, in which it stays under 1 just above the plasmon, is looked for only where the plasmon lies under 5 eV.", "At 633 nm, by axis, ε is −14 + 11i across c and −2.3 + 11i along c. Depending on the polarisation, it reflects 75% across c and 49% along c, a contrast of 26 points.", "Between 0.5 and 5 eV, a small sphere of it in water absorbs with its most prominent peak at 2.67 eV, where its cross-section for each volume is 33 μm² per μm³ and ε is −4.2 + 7.4i for the polarisation that absorbs most. By 5 eV that cross-section has risen further, to 109. The sphere's plasmon needs ε₁ near −3.5 and a small ε₂.", "From 2.11 eV to 2.33 eV, ε₁ is negative for one polarisation and positive for another, and that is the widest of several such stretches. But to count as hyperbolic it has to be larger in size than ε₂ in both, and no such range is 0.05 eV wide. Within that stretch it comes nearest at 2.24 eV, where ε is −10 + 8.8i across c and 1.4 + 14i along c."]}, "run_times": {"this_property": ["r²SCAN single point with independent-particle optics (7 atoms, 400 k-points, 110 bands, k·p interpolation between the k-points): 98 s on 4 vCPUs (AMD EPYC)."]}}